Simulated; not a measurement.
{"step": "Ru(acac)3* → Ru(CH3C(O)CHC(CH2)O)(acac)2* + H*", "covered_by": "B*, 38 in the cell, or 23.9 a nm²", "abbreviations": {"acac": "acetylacetonate, C5H7O2"}, "face": "Ru(0001)", "about": "Part of a network of reactions for the thermal atomic layer deposition of Ru on itself. The slab was cut from the crystal at rev-vdW-DF2's lattice (a = 2.711, c = 4.276 Å), and is 6.4 Å thick, with its lowest 50% of atoms held. In rev-vdW-DF2's tests of this slab with Cl, CO and an adatom, a finer k-mesh than the energies' moved an energy of adsorption by up to 0.01 eV (0.5%), a wider cell (where the site was the same) by 0.01 eV (0.6%), and more held layers by 0.07 eV (3.3%), where the percentages are of those energies' mean size.", "method": "Plane-wave PAW DFT in our DFT code. rev-vdW-DF2 made the structures and vibrations, from starts that learned potentials proposed, and r²SCAN+rVV10, optB88-vdW and RPBE are single points on those structures. optB88-vdW is close kin to rev-vdW-DF2, so their agreement shows little. RPBE has no dispersion, so it binds large fragments too weakly, to the slab and to each other. A star marks what is adsorbed. Energies are electronic, with no zero-point energy unless they say so. PET-MAD ran with D3 dispersion. The slab is Ru100, with its lowest 50 atoms held, in a cell of 1.59 nm² by 30 Å, with a dipole correction. Its k-mesh is 2×2 shifted for structures and 3×3 shifted for energies, which are extrapolated from a Gaussian smearing of 0.2 eV. Each energy had a search for lower electronic states. rev-vdW-DF2's also tested for a magnet, and the other methods have spin only where it found one. In a bond or a structure the slab's atoms are marked (s) and the layer's (l), and z is from the slab's highest atom under the layer alone. Atoms count as bonded within 1.22 times the sum of their covalent radii plus 0.1 Å, and hollows of different stacking aren't told apart. Wavenumbers are with the slab held still, so by the reduced mass the stretch of a bond to one of its atoms is too low, by up to about half where that atom is much the lighter. The layer is held still too, so the stretch of a heavy atom's bond to one of its light atoms can be several times too low. The layer serves as the surface. Its atoms stay near their places in the lowest arrangement found in which all touch the slab, and none of the slab's moves by over about 1.8 Å. Each energy is taken against that layer alone. Whatever the equation names is added to the whole layer. Whether such a layer would form, or last at a process's temperature, isn't tested here. Each reactant and product is at its lowest found, in a cell of its own with the whole layer. But Ru(acac)3* was sought by landing the free molecule, so a lower form may lie behind a barrier. A path may pass through such a form, and the values still count from the given one.", "the_layer_alone_in_rev-vdW-DF2": {"copies_by_their_bonds": {"B to 2 Ru": 17, "B to 3 Ru": 17, "B to 1 Ru": 4}, "contacts_of_bonding_length_between_copies": {"B–B": 65}}, "search": "The learned potential PET-MAD began 18 scans and 40 guesses with the bonds half made, and refined the lowest. DFT tried 2 of its lowest paths, and a lower one may exist. Moves between sites are taken to be faster than the step.", "known_errors": ["Against 15 barriers of small molecules on Ru, Rh, Ir and NiAl, derived from measurements (three are those of functionals that match molecular beams, one of them RPBE), the mean absolute error was 0.41 eV (46% of the mean size) in rev-vdW-DF2, 0.50 (55%) in r²SCAN+rVV10, 0.35 (39%) in optB88-vdW and 0.16 (18%) in RPBE. On average rev-vdW-DF2 put the 7 from the gas 0.56 eV (77%) too low, the 5 splittings on the surface 0.29 eV (31%) too low and the 3 recombinations 0.28 eV (22%) too high. In rev-vdW-DF2, 29 differences between them of over 0.2 eV (0.87 on average) were 58% off, and 86% had the right sign. So rev-vdW-DF2 missed our pass mark (0.2 eV and 25%, with differences under 50% off and 85% right in sign). RPBE met it. Trends between faces are barely tested. No measured case had a halogen, a precursor or a large ligand, or was on Mo or a silicide.", "In all 26 whole reactions that were checked against tabulated enthalpies (of metal halides, carbonyls and RuO₄), all four methods put the way from the gaseous precursor to the film too far uphill, by a mean 1.6 to 1.9 eV a molecule (47% to 57% of the mean size). Their spread doesn't show this error, and how it's shared among the steps is unknown.", "That check is of clean faces. Among spectators only two values were checked, water's binding among O on Ru and CO's barrier to burning among O on Rh (with 0.44 of a layer, against the measured 0.5), and the mean absolute error was 0.18 eV (20% of the mean size) in rev-vdW-DF2, 0.33 (37%) in r²SCAN+rVV10, 0.18 (21%) in optB88-vdW and 0.27 (30%) in RPBE. These are too few for a pass.", "A lower arrangement may exist. A fragment that is no step's reactant has seldom had such a start.", "Of 161 random states and tops on covered faces, a search twice as long from another seed found one lower by over 0.1 eV for 29 (18%), by 1.12 eV at most, and only a higher one for 25. It found one for 1 of the 2 that had none.", "In 14 random cases with no spin in the narrower cells, VASP's r²SCAN+rVV10 gave the saddles' heights over their two ends within 0.008 eV of this program's on average (1.0% of their mean size), and 0.04 eV at worst."], "outcome": "The top is a saddle that was converged on DFT's forces, with a negative curvature along its mode. DFT relaxations from its two sides gave the structures before and after it. Those could stop at 0.05 eV/Å, so either may be a shelf and no true minimum.", "top_above_the_reactants_eV": {"covered": {"rev-vdW-DF2": 1.21, "r²SCAN+rVV10": 1.35, "optB88-vdW": 1.24, "RPBE": 1.4, "range": "0.19 eV, 15% of their mean size (0.14 eV without RPBE)"}, "clean": {"rev-vdW-DF2": 0.24, "r²SCAN+rVV10": 0.13, "optB88-vdW": 0.34, "RPBE": 0.28}}, "top_above_the_free_molecule_eV": {"covered": {"rev-vdW-DF2": -0.72, "r²SCAN+rVV10": -0.64, "optB88-vdW": -0.74, "RPBE": 2.07, "range": "2.81 eV, 270% of their mean size (0.10 eV without RPBE)", "signs": "differ, but only by RPBE's"}, "clean": {"rev-vdW-DF2": -3.06, "r²SCAN+rVV10": -3.75, "optB88-vdW": -2.89, "RPBE": 1.29}}, "rise_of_the_top_from_the_clean_face_eV": {"rev-vdW-DF2": 2.35, "r²SCAN+rVV10": 3.1, "optB88-vdW": 2.14, "RPBE": 0.77, "range": "2.33 eV, 111% of their mean size (0.96 eV without RPBE)", "signs": "agree"}, "rates": {"about": "By transition-state theory, at kT/h over the highest in free energy of the top and the two sides, with no tunnelling, diffusion or count of equivalent paths. Where two fragments meet, a constant is per site, and is to be multiplied by both coverages. The adsorbate's atoms vibrate harmonically on a rigid slab, with imaginary modes and those under 50 cm⁻¹ raised to that, which understates the entropy of what is loosely bound. They leave out the layer's own vibrations and the entropy of its arrangements. The products apart have no energy here, so no rise to them is counted.", "°C": [200, 300, 400], "forward": {"rev-vdW-DF2_zero_point_change_to_the_top_eV": -0.17, "rev-vdW-DF2_prefactor_over_the_top_at_300_°C_per_s": "5.0e+12", "log10_rate_constant_per_s": {"rev-vdW-DF2": [1.6, 3.6, 5.0], "r²SCAN+rVV10": [0.2, 2.4, 4.0], "optB88-vdW": [1.3, 3.3, 4.8], "RPBE": [-0.5, 1.9, 3.5], "range": [2.1, 1.7, 1.5], "range_without_RPBE": [1.4, 1.2, 1.0]}}, "from_the_gas": {"about": "Of an ideal gas that is trapped at every collision, and then either leaves or takes this step, on 15 sites a nm².", "collisions_per_site_and_s_at_10_Pa": [4000.0, 3700.0, 3400.0], "log10_chance_per_collision": {"rev-vdW-DF2": [-0.9, -2.3, -3.3], "r²SCAN+rVV10": [-1.6, -2.9, -3.8], "optB88-vdW": [-0.7, -2.1, -3.1], "RPBE": [-30.5, -26.8, -24.1], "range": [29.8, 24.7, 21.0], "range_without_RPBE": [0.9, 0.8, 0.7]}}}, "in_rev-vdW-DF2": {"apart": {"Ru(acac)3*": "O to 1 B; C to 1 B"}, "along_the_path": {"before": {"eV_against_the_top_on_the_structures_mesh": -1.17, "parting_C25–H26_Å": 1.1, "bonded": "O to 1 B; C to 1 B"}, "top": {"eV_against_the_top_on_the_structures_mesh": 0.0, "parting_C25–H26_Å": 1.8, "bonded": "O to 1 B; C to 1 B; H to 1 B"}, "after": {"eV_against_the_top_on_the_structures_mesh": -0.23, "parting_C25–H26_Å": 3.04, "bonded": "O to 1 B; C to 1 B; H to 2 B"}}, "at_the_top": {"bonds_to_the_slab_Å": {"O21–B(l)": [1.49], "C22–B(l)": [1.65], "H26–B(l)": [1.34]}, "own_bonds_Å": {"C2–C6": 1.5, "Ru1–O7": 1.99, "C6–O7": 1.28, "C6–C8": 1.4, "C8–C10": 1.4, "C10–C11": 1.51, "Ru1–O15": 2.08, "C10–O15": 1.28, "Ru1–C20": 2.12, "C16–C20": 1.5, "Ru1–O21": 2.1, "C20–O21": 1.39, "C20–C22": 1.5, "C22–C24": 1.54, "C24–C25": 1.39, "Ru1–O29": 2.01, "C24–O29": 1.31, "C30–C34": 1.5, "Ru1–O35": 2.03, "C34–O35": 1.28, "C34–C36": 1.41, "C36–C38": 1.4, "C38–C39": 1.5, "Ru1–O43": 2.02, "C38–O43": 1.29}, "bader_charge_e": -0.96, "bader_charges_e": {"Ru1": 1.56, "C2": 0.03, "C6": 0.73, "O7": -1.06, "C8": -0.04, "C10": 0.75, "C11": 0.02, "O15": -1.09, "C16": 0.03, "C20": 0.43, "O21": -1.21, "C22": -0.43, "C24": 0.66, "C25": -0.11, "O29": -1.03, "C30": 0.02, "C34": 0.74, "O35": -1.08, "C36": -0.06, "C38": 0.72, "C39": 0.01, "O43": -1.05}, "work_function_eV": {"the_layer_alone": 5.25, "with_it": 4.11}, "wavenumbers_cm-1": "586i 27 33 36 39 50 53 71 79 91 92 95 99 107 138 157 158 164 176 186 190 215 218 231 237 244 256 260 265 285 297 319 346 357 398 418 423 429 447 451 480 517 532 538 552 586 613 631 640 645 650 665 683 699 735 763 777 827 840 858 867 920 935 938 941 962 995 997 1003 1005 1006 1009 1011 1013 1017 1024 1047 1129 1179 1189 1202 1258 1259 1268 1275 1293 1334 1342 1347 1347 1350 1378 1391 1396 1401 1406 1419 1421 1422 1423 1426 1427 1437 1449 1505 1511 1517 1520 1544 2928 2931 2936 2943 2951 2956 3006 3008 3010 3015 3016 3042 3050 3050 3052 3053 3064 3097 3122 3143", "structure_Å": "Ru1 0.00 0.00 5.34; C2 -1.83 0.33 9.22; H3 -2.86 0.34 8.82; H4 -1.56 1.37 9.43; H5 -1.81 -0.25 10.15; C6 -0.90 -0.24 8.19; O7 -0.93 0.36 7.06; C8 -0.06 -1.32 8.49; H9 -0.13 -1.77 9.48; C10 0.88 -1.84 7.59; C11 1.78 -2.97 8.01; H12 1.63 -3.83 7.33; H13 1.58 -3.30 9.04; H14 2.83 -2.66 7.92; O15 1.08 -1.43 6.39; C16 2.67 -0.92 4.07; H17 2.97 0.12 4.26; H18 3.15 -1.27 3.14; H19 3.00 -1.55 4.90; C20 1.18 -1.03 3.92; O21 0.57 0.06 3.32; C22 0.58 -2.37 3.61; H23 1.13 -3.12 4.20; C24 -0.88 -2.41 4.06; C25 -1.75 -3.46 3.78; H26 -2.84 -2.77 2.53; H27 -1.37 -4.34 3.26; H28 -2.64 -3.56 4.40; O29 -1.31 -1.42 4.80; C30 2.72 3.32 5.57; H31 2.58 4.41 5.59; H32 3.26 2.99 6.47; H33 3.36 3.08 4.70; C34 1.42 2.57 5.44; O35 1.46 1.34 5.79; C36 0.29 3.24 4.94; H37 0.38 4.31 4.77; C38 -0.96 2.67 4.65; C39 -2.08 3.58 4.22; H40 -1.93 4.61 4.58; H41 -3.04 3.19 4.57; H42 -2.12 3.60 3.12; O43 -1.26 1.42 4.67; B(l) -0.19 0.03 2.04; B(l) 0.92 -2.71 2.03; B(l) -3.77 -3.00 1.59"}}, "notes": ["Ru(acac)3* is taken as it lands from the gas, with no full bond from its Ru to the slab. A form with one may be much lower, and may be the one in which it lands on another face.", "In RPBE the reactant lies above the free molecule at this structure, so barriers and rates from that state mean little there."], "notes_on_the_results": {"doubts": ["The top moves an atom of the slab or the layer by 0.77 Å, so it doesn't simply lie on the face as that was cut."]}, "run_times": ["a search for a fragment's layers with the learned potential PET-MAD (138 atoms): 4,874 s on 16 vCPUs (Intel Xeon).", "anneals by molecular dynamics, and relaxations with a learned potential, and not DFT (138 atoms): 39 s on one shared H100.", "relaxations with a learned potential, and not DFT (138 atoms): 2 s on one shared H100.", "rev-vdW-DF2 relaxation of a slab in our DFT code, 5 runs (138 atoms): 167 to 613 s each on 16 vCPUs (AMD EPYC, Intel Xeon).", "rev-vdW-DF2 single point on a slab in our DFT code, with a search for lower electronic states, 3 runs (138 atoms): 136 to 929 s each on 16 vCPUs (AMD EPYC, Intel Xeon).", "a search for a fragment's poses with the learned potential PET-MAD (181 atoms): 4,044 s on 16 vCPUs (Intel Xeon).", "a search for a step's saddles with the learned potential PET-MAD (181 atoms): 2,073 s on 16 vCPUs (Intel Xeon).", "rev-vdW-DF2 search for a saddle and its ends in our DFT code, with the learned potential PET-MAD choosing the steps (181 atoms): 2,662 s on 16 vCPUs (AMD EPYC).", "a run of our DFT code that needed more memory, 3 runs (138 to 181 atoms): 301 to 783 s each on 16 vCPUs (Intel Xeon).", "rev-vdW-DF2 single point on a slab in our DFT code, with a search for lower electronic states, 3 runs (138 to 181 atoms): 459 to 819 s each on 32 vCPUs (AMD EPYC, Intel Xeon).", "r²SCAN+rVV10 single point on a slab in our DFT code, with a search for lower electronic states, 3 runs (138 to 181 atoms): 741 to 970 s each on 16 vCPUs (Intel Xeon).", "optB88-vdW single point on a slab in our DFT code, with a search for lower electronic states, 3 runs (138 to 181 atoms): 160 to 218 s each on 16 vCPUs (AMD EPYC).", "RPBE single point on a slab in our DFT code, with a search for lower electronic states, 3 runs (138 to 181 atoms): 103 to 315 s each on 16 vCPUs (AMD EPYC, Intel Xeon).", "rev-vdW-DF2 force constants of an adsorbate by finite differences in our DFT code, 8 runs (181 atoms): 1,393 to 3,072 s each on 16 vCPUs (AMD EPYC, Intel Xeon)."]}